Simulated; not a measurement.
{"formula": "TbAgTe2", "space_group": "P-42_1m", "property": "refractive index and optical absorption", "method": {"name": "r²SCAN+rVV10 by independent particles, moved to HSE06's gap, without excitons, local fields, phonons or spin–orbit coupling", "program": "our DFT code"}, "notes": ["If p, d or f levels of Te form a band edge, spin–orbit coupling mixes them, which can brighten a weak or forbidden transition, though not one that parity forbids, and can shrink the spread between polarisations. The 4f electrons of Tb are held in the core, so every transition from or to them is missing, and the real crystal can absorb light below these onsets.", "The onsets share the error of HSE06's gap. In our tests on 80 compounds of Cu or Ag, HSE06 missed the measured gap by 0.35 eV on average, and was usually too narrow.", "Coordinates of k are in the reciprocal axes of the conventional cell.", "The remaining notes are on the crystal's structure and ground state.", "Tb is calculated as trivalent, with its 4f electrons held in the core, so their moment and levels are left out. Its PAW file is pslibrary's, regenerated with an added f projector that was set by agreement with VASP.", "r²SCAN+rVV10 puts Cu's and Ag's filled d levels too high, so such a compound's gap is typically 0.6 to 1.1 eV too narrow, and can close.", "The ground state's values with spin–orbit coupling are our DFT code's without it, plus the changes that VASP finds in r²SCAN, since our DFT code can't add it with our PAW files that hold 4f electrons in the core."], "caution": "Some of these results are doubtful; see the notes after them.", "values": {"refractive_index_at_long_wavelengths": 3.08, "electronic_permittivity": 9.51, "refractive_index_at_589_nm": 3.76, "refractive_index_at_589_nm_by_polarisation": {"across c": 3.8, "along c": 3.71}, "birefringence_at_long_wavelengths": 0.088, "birefringence_at_589_nm": 0.091, "abbe_number": null, "onset_of_direct_absorption_at_1_per_μm_eV": 1.91, "onset_above_band_gap_eV": 0.48, "onset_of_direct_absorption_at_10_per_μm_eV": 2.53, "direct_absorption_at_589_nm_per_μm": 2.9, "efficiency_of_an_ideal_solar_cell_0.5_μm_thick_by_direct_absorption_percent": 19.7}, "structure": {"cell": {"a": 7.106, "c": 4.643}, "sites": [["Ag", "2a", 0, 0, 0], ["Tb", "2c", 0, 0.5, 0.1949], ["Te", "4e", 0.2031, 0.7031, 0.7099]], "relaxed_in": "r²SCAN+rVV10", "starting_structure": "a calculated one from the Materials Project"}, "ground_state": {"method": "r²SCAN+rVV10", "program": "our DFT code", "energy_above_hull_meV_per_atom": 0, "magnetic_order_without_4f_moments": "none"}, "notes_on_the_results": {"notes": ["Every transition is moved up by 0.38 eV, which makes the least direct gap 1.47 eV, as in HSE06. The band gap in HSE06 is 1.43 eV, and without phonons nothing is absorbed between the two.", "The transition across r²SCAN+rVV10's least direct gap, at a point near k = (0, 0, 0.04), is forbidden or nearly so: its Kane energy 2|p|²/m is under 0.01 eV. The first transition at that point whose mean Kane energy is 1 eV or more lies 0.48 eV higher.", "Direct absorption that is under 1 per μm, but can still matter in a thick piece, begins at the least direct gap of 1.47 eV.", "Some polarisation reaches 1 per μm at 1.79 eV, and at 2.07 eV all of them do, a spread of 0.28 eV. By axis, it is first reached at 2.07 eV across c and 1.79 eV along c.", "Up to 8 eV, the mean ε₂, smoothed, has peaks of 14 at 2.8 eV and 13 at 3.4 eV.", "Light of 589 nm lies above the direct gap, so the index there is the real part of a complex one, which we haven't tested and which can change fast with the wavelength. The mean index rises by 1.5671 from 656 to 486 nm, for an Abbe number of 1.8, which doesn't count, since the crystal absorbs at or near those wavelengths.", "Sunlight (AM1.5G) offers 31.7 mA/cm² above the band gap of 1.43 eV, of which a film 500 nm thick on a mirror, with no reflection at its front, absorbs 19.1. With only the radiative loss of a perfect absorber with that gap, a film's efficiency would be 19.7%.", "Spin–orbit coupling, which is left out, narrows the least direct gap by an estimated 0.08 eV, and may move the onsets by as much."], "on_the_method": {"known_error": "We have no test with 4f electrons held in the core, and in our tests on 54 other crystals with direct gaps over 1.2 eV, it missed the refractive index measured below the gap by 3% on average."}}, "run_times": {"this_property": ["Our DFT code, HSE06 single point with band energies (8 atoms, 64 k-points, bands at 2 k-points): 67 s on 16 vCPUs (AMD EPYC).", "Our DFT code, r²SCAN+rVV10 single point with independent-particle optics, 2 runs (8 atoms, 72 k-points): 23 s (1 k-point for the optics, 24 empty bands) and 2.9 min (52 empty bands) on 4 vCPUs (AMD EPYC).", "Together these used 31 vCPU-minutes."]}}